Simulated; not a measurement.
{"formula": "V2O5", "space_group": "Pmmn", "property": "large polarons", "method": {"name": "r²SCAN+rVV10, by Fröhlich's model and Feynman's solution of it, from the band masses, the Born charges and the vibrations at Γ, with the response to a field in r²SCAN", "program": "dft", "known_error": "In our tests on six simple semiconductors and halides, the electrons' coupling lay within 20% of the value that follows from measurements in five (listed by Devreese, arXiv:cond-mat/0004497) and was half of it in CuCl (whose measured phonon we took from memory), and holes, edges of d or f bands and compounds of Pb, Bi or Po weren't tested."}, "notes": ["Masses are in electron masses, at the polar phonons' energy from each band edge, and α is the Fröhlich coupling. The model leaves out short-range forces, which can trap a carrier whatever its α.", "Here k is in the reciprocal vectors of the cell that is given.", "The remaining notes are on the crystal's structure and ground state.", "In our tests on thirteen oxides of pentavalent V, the gap in r²SCAN was from 13% narrower than the measured one to 30% wider, and more often wider."], "caution": "The crystal's structure or ground state is in some doubt; see the notes after the results.", "structure": {"origin_choice": 2, "cell": {"a": 3.535, "b": 11.564, "c": 4.222}, "sites": [["V", "4e", 0.25, 0.1018, 0.1119], ["O", "2a", 0.25, 0.25, 1.0065], ["O", "4e", 0.25, 0.1032, 0.4853], ["O", "4e", 0.25, 0.5687, 0.9962]], "relaxed_in": "r²SCAN+rVV10", "starting_structure": "a calculated one from the Materials Project"}, "values": {"electron_frohlich_coupling": 2.8, "electron_polaron_binding_meV": 255, "electron_polaron_mass_m_e": 6.1, "hole_frohlich_coupling": 3.01, "hole_polaron_binding_meV": 282, "hole_polaron_mass_m_e": 6.8, "mean_longitudinal_polar_phonon_meV": 88}, "ground_state": {"method": "r²SCAN+rVV10", "program": "dft", "energy_above_hull_meV_per_atom": null, "magnetic_order": "none"}, "notes_on_the_results": {"notes": ["ε∞ is 5.27 and ε₀ is 18.1, and 1/ε∞ − 1/ε₀, as a mean over directions, is 0.128. The longitudinal polar modes that screen most lie between 49 and 132 meV.", "Electrons, at Γ: the conductivity mass is 3.3, and α uses ⟨√m⟩² = 3.0. Summed over the polar modes, α is 2.80, and with a mean phonon of 88 meV the length √(ħ/2mω) is 3.8 Å. The polaron is bound by 255 meV, and its mass is 6.1. By direction and band, the masses run from about 1.8 to 5.8 or more, so one mass stands for them only roughly. So heavy a carrier, with so short a length, may really be a small polaron, which this model doesn't describe.", "Holes, at a point near k = (0.47, 0, 0.5): the conductivity mass is 2.8, and α uses ⟨√m⟩² = 3.5, over 2 bands. Summed over the polar modes, α is 3.01, and with a mean phonon of 90 meV the length √(ħ/2mω) is 3.5 Å. The polaron is bound by 282 meV, and its mass is 6.8. With the band's anisotropy, the coupling adds to the polaron's mass, to first order, as α = 4.16 would in a round band. The bands' mixing, which is left out, would make the polaron heavier. By direction and band, the masses run from about 1.1 to 16 or more, so one mass stands for them only roughly. So heavy a carrier, with so short a length, may really be a small polaron, which this model doesn't describe. Another valley at the zone-boundary point k = (0, 0, 0.5), 0.13 eV further from the gap, is left out.", "Each band within 0.12 eV of an edge is calculated out to 0.4 Å⁻¹ from it, and interpolated smoothly between the calculated directions. The conductivity mass is from the carriers' mean squared speed in those bands, by Boltzmann's weights. Their kT is set to two fifths of the phonons' energy, so that a parabolic band's current would be carried at that energy.", "For the coupling and the range of masses, a band is taken as a parabola in each direction, which understates α and the polaron's mass where it flattens further out. Where it doesn't reach the phonons' energy, the parabola is fitted where it comes nearest to that, and is rough. In the coupling, a split-off band counts by its Boltzmann factor at 300 K, or is left out if it's over 0.04 eV away and flat in some direction. A polaron's mass is the conductivity mass times the factor that Feynman's whole solution gives for the ellipsoid that best fits its band.", "The remaining notes are on the crystal's structure and ground state.", "The crystal's relaxation moved far from the starting structure."]}, "run_times": {"this_property": ["r²SCAN+rVV10 finite-difference Γ-point phonons with their ground state (14 atoms, 100 k-points): 8.0 min on 16 vCPUs (AMD EPYC).", "r²SCAN DFPT permittivity and Born charges with their ground state (14 atoms, 100 k-points, 400-point k-mesh for the field's response in a reduced basis): 2.9 min on 16 vCPUs (AMD EPYC).", "r²SCAN+rVV10 single point with band energies, 2 runs (14 atoms, 48 k-points): 4 s (bands at 56 k-points) and 4 s (bands at 99 k-points) on 16 vCPUs (AMD EPYC).", "r²SCAN+rVV10 single point with band energies, 28 runs (14 atoms, 48 k-points): from 5 s (bands at 1 k-point) to 41 s (bands at 169 k-points) on 4 vCPUs, summing to 6.6 min.", "Together these used 3.4 vCPU-hours."]}}